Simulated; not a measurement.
{"formula": "Sr2LaF7", "space_group": "R3m", "property": "spin–orbit splittings at the band edges", "method": {"name": "r²SCAN with spin–orbit coupling", "program": "dft", "known_error": "In our tests on 11 semiconductors with no atom heavier than tellurium, r²SCAN's split-off energies were typically 5% under the measured ones (in Carrier and Wei, arXiv:cond-mat/0403409), while its gaps are usually too narrow, and its spin splittings have had only one test against measurement (Sakano et al., arXiv:1205.3005)."}, "notes": ["The bands, and so the gap, were made self-consistent with spin–orbit coupling, with no atom moved.", "Coordinates of k are in the reciprocal axes of the conventional cell.", "The remaining notes are on the crystal's structure and ground state.", "The gap of a halide in r²SCAN is typically 25 to 35% too narrow, by our tests."], "structure": {"cell": {"a": 4.084, "c": 62.97}, "sites": [["Sr", "3a", 0, 0, 0], ["Sr", "3a", 0, 0, 0.1606], ["Sr", "3a", 0, 0, 0.4399], ["Sr", "3a", 0, 0, 0.7201], ["La", "3a", 0, 0, 0.2764], ["La", "3a", 0, 0, 0.5496], ["F", "3a", 0, 0, 0.0406], ["F", "3a", 0, 0, 0.1201], ["F", "3a", 0, 0, 0.1983], ["F", "3a", 0, 0, 0.237], ["F", "3a", 0, 0, 0.3187], ["F", "3a", 0, 0, 0.4008], ["F", "3a", 0, 0, 0.5097], ["F", "3a", 0, 0, 0.6089], ["F", "3a", 0, 0, 0.6805], ["F", "3a", 0, 0, 0.76], ["F", "3a", 0, 0, 0.8143], ["F", "3a", 0, 0, 0.8793], ["F", "3a", 0, 0, 0.9233], ["F", "3a", 0, 0, 0.9624]], "relaxed_in": "r²SCAN", "starting_structure": "a calculated one from the Alexandria database"}, "values": {"r²SCAN_gap_without_the_coupling_eV": 5.86, "r²SCAN_gap_with_the_coupling_eV": 5.79, "valence_top_at": "near k = (0.17, 0.22, 1.44)", "conduction_bottom_at": "near k = (0.33, 0.33, 0)", "valence_spin_splitting_meV": 4, "conduction_spin_splitting_meV": 48}, "ground_state": {"method": "r²SCAN", "program": "dft", "energy_above_hull_meV_per_atom": 68, "magnetic_order": "none"}, "notes_on_the_results": {"notes": ["Without the coupling, neither edge is a threefold level that lies clear of the other bands, so no split-off energy is given.", "Spins at the valence edge: the band's two branches lie 4.1 meV apart. The edge is a valley away from the k-points at which time reversal makes them meet, so it has no linear coefficient.", "Spins at the conduction edge: the band's two branches lie 48 meV apart, with their spins along [0 0 1]. The edge is a valley away from the k-points at which time reversal makes them meet, so it has no linear coefficient. Of such points the band comes nearest to the edge at the zone-boundary point k = (0, 0.5, 1), 31 meV higher, near which its branches part by 2αk, with α of 0.05 eV Å along [1 1 0], under 0.05 along [1 −1 0], and next to nothing at right angles to both.", "The remaining notes are on the crystal's structure and ground state.", "The crystal's relaxation began in space group Cm with 20 atoms in the primitive cell, and ended within 0.03 Å of the higher symmetry of space group R3m."]}, "run_times": {"this_property": ["r²SCAN+SOC single point with band energies (20 atoms, 36 k-points, with a search for the band edges over many further k-points): 69 s on 16 vCPUs (AMD EPYC)."]}}